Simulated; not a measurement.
{"conductor": "NiSi (MnP type)", "space_group": "Pnma", "boundary": "(110) twin boundary", "disorientation_deg": 67, "guest": "Ti in place of Ni", "series": ["The resistance that guests add to the (110) twin boundary of NiSi (MnP type)", "The resistance that Ti adds to conductors' grain boundaries"], "method": "Landauer transmission at zero bias between two semi-infinite perfect crystals, from plane-wave PAW DFT in our DFT code, in r²SCAN, PBEsol and LAK (the meta-GGA of Lebeda, Aschebrock and Kümmel), all on one structure. The junction's potential comes from a slab of 138 atoms, with about 15 Å or more of each crystal, k-points that span 38 Å or more, a Gaussian smearing of 0.1 eV and no search for lower electronic states. Each crystal's potential comes from a bulk run of its own. The plane waves fade out smoothly around 480 eV in r²SCAN, 360 eV in PBEsol and 570 eV in LAK. The conductance per area, G, is averaged over the electrons' energies at 300 K, with the atoms at rest, and is summed over 771 inequivalent k-points in r²SCAN, which the program refined. With G₁ and G₂ the perfect crystals' ballistic conductances, the specific resistance is 1/G − (1/G₁ + 1/G₂)/2, a formula that takes the arriving electrons' directions to be randomised. 1 fΩ m² is 10⁻¹⁵ Ω m². Those sizes and methods are of the cell with 2.94 guests per nm². The clean boundary has the same cutoffs, in its own repeat.", "structure_found_by": "The clean boundary is flat, ordered and at 0 K. 999 trials on interatomic potentials, ranked by the learned potential PET-MAD, proposed its forms, at the crystal's own composition. r²SCAN relaxed the best in a periodic bicrystal, whose boundaries are about 13 Å apart, and this is the lowest that ended soundly, or the simplest that ties with it. It was then set between two perfect crystals at r²SCAN's lattice, which were held at the offset of that bicrystal's grains, and r²SCAN relaxed the 18 Å between them again, in a slab with about 7 Å or more of each. At 1.47 guests per nm², a learned potential proposed the guest's sites, r²SCAN relaxed 5 of them, and the lowest sound one was taken. Each denser cell starts from that site in a smaller repeat, with no new search, so it needn't be the lowest form at its coverage, and whether it would form wasn't calculated. Every cell was relaxed as a bicrystal with guests at one of its two boundaries, whose grains could part and slide, and then between perfect crystals as the clean one was. The guests are an ordered array, and not a random one. The dilute guest had no moment over 0.1 μB, so no cell has spin.", "tests": "On 15 ordered grain boundaries in 11 conductors, 25 Å of each crystal in the slab changed the resistance by at most 0.5%. Relaxing a region about 10 Å thicker around each of those boundaries changed its resistance by at most 2%. As a second code, SIESTA with TBtrans repeated 200 of our smaller ordered boundaries in PBEsol, on the same structures and by the same formula. Of those, 95 had a guest, and 183 were drawn at random. It gave no result on 2 more. Our DFT code's whole resistance differed from SIESTA's by a median 1.3%, and by at most 20%. In seven null tests, in which the guest was the host's own atom in a shaken supercell, the resistance came within 1.5% of the clean boundary's, and our margin for a real change is twice that. Without the refined run, what the guests add in the main method moved by a median 0.2% of the clean boundary's resistance, and by at most 3%, in 51 cells of 19 cases. A null test at copper's coherent twin was then 3.6% off, so without that run the margin is 7% at a boundary that reflects under a tenth.", "lab_check": "We found no usable measurement of what a known amount of an impurity adds to a boundary's resistance. On elemental metals' clean boundaries this method missed its lab check, as in earlier studies, since real polycrystals resisted up to several times as much.", "the_dilute_site": {"about": "In r²SCAN, PBEsol and RPBE, on r²SCAN's structures, scaled to each method's lattice, at a fixed length and at 0 K. A negative energy favours the boundary over the guest's lowest such site in the bulk. In 20 tests, twice the area moved such an energy by about 0.04 eV on average (3 to 6% of the mean size), and by 0.2 eV at most. The lab check above isn't of these energies.", "sort": "in place of Ni", "distance_from_the_boundary's_plane_A": 1.18, "segregation_energy_eV": {"r²SCAN": -0.71, "PBEsol": -0.69, "RPBE": -0.66}}, "by_coverage": [{"guests_per_nm2": 1.47, "guests'_spacing_along_their_rows_and_between_those_A": [8.3, 8.2], "doubts": ["Some of these results are doubtful; see the notes after them."], "results": {"r²SCAN": {"specific_resistance_fOhm_m2": 1.65, "conductance_per_fOhm_m2": 0.3029, "perfect_crystal's_ballistic_conductance_per_fOhm_m2": 0.605, "percent_of_channels_reflected": 49.9, "program's_estimate_of_the_k_sum's_error_in_the_conductance_percent": 0.8}, "PBEsol": {"specific_resistance_fOhm_m2": 1.62, "conductance_per_fOhm_m2": 0.3082, "perfect_crystal's_ballistic_conductance_per_fOhm_m2": 0.617, "percent_of_channels_reflected": 50.1, "program's_estimate_of_the_k_sum's_error_in_the_conductance_percent": 0.8}, "LAK": {"specific_resistance_fOhm_m2": 1.68, "conductance_per_fOhm_m2": 0.2983, "perfect_crystal's_ballistic_conductance_per_fOhm_m2": 0.599, "percent_of_channels_reflected": 50.2, "program's_estimate_of_the_k_sum's_error_in_the_conductance_percent": 0.8}}, "clean_boundary's_specific_resistance_fOhm_m2": {"r²SCAN": 1.17, "PBEsol": 1.15, "LAK": 1.19}, "added_resistance_fOhm_m2": {"r²SCAN": 0.48, "PBEsol": 0.48, "LAK": 0.5}, "added_as_percent_of_the_clean": {"r²SCAN": 41, "PBEsol": 41, "LAK": 42}, "agreement": "All 3 methods with a value have it raise the resistance, by 41% to 42%.", "in_r²SCAN": {"guest's_neighbours_within_1.25_times_its_shortest_bonds_A": {"Si": [2.42, 2.47, 2.48, 2.52, 2.57, 2.66], "Ni": [2.52, 2.64, 2.74, 2.77, 2.82]}, "widening_over_the_clean_boundary_A": 0.09, "grains'_slide_from_the_start_A": 0.09, "largest_change_in_a_distance_under_3.5_A_from_the_start_A": 0.06, "guest's_Bader_charge_e": 1.28}, "notes_on_the_results": {"doubts": ["In r²SCAN and PBEsol and LAK this cell or the clean one lacks the second, refined self-consistent run, so their difference is less sure."]}}, {"guests_per_nm2": 2.94, "guests'_spacing_along_their_rows_and_between_those_A": [5.6, 6.1], "doubts": ["Some of these results are doubtful; see the notes after them."], "results": {"r²SCAN": {"specific_resistance_fOhm_m2": 2.08, "conductance_per_fOhm_m2": 0.2682, "perfect_crystal's_ballistic_conductance_per_fOhm_m2": 0.605, "percent_of_channels_reflected": 55.7, "program's_estimate_of_the_k_sum's_error_in_the_conductance_percent": 0.8}, "PBEsol": {"specific_resistance_fOhm_m2": 2.0, "conductance_per_fOhm_m2": 0.2758, "perfect_crystal's_ballistic_conductance_per_fOhm_m2": 0.616, "percent_of_channels_reflected": 55.2, "program's_estimate_of_the_k_sum's_error_in_the_conductance_percent": 0.8}, "LAK": {"specific_resistance_fOhm_m2": 2.18, "conductance_per_fOhm_m2": 0.2595, "perfect_crystal's_ballistic_conductance_per_fOhm_m2": 0.599, "percent_of_channels_reflected": 56.7, "program's_estimate_of_the_k_sum's_error_in_the_conductance_percent": 0.8}}, "clean_boundary's_specific_resistance_fOhm_m2": {"r²SCAN": 1.17, "PBEsol": 1.15, "LAK": 1.19}, "added_resistance_fOhm_m2": {"r²SCAN": 0.9, "PBEsol": 0.85, "LAK": 1.0}, "added_as_percent_of_the_clean": {"r²SCAN": 77, "PBEsol": 74, "LAK": 84}, "agreement": "All 3 methods with a value have it raise the resistance, by 74% to 84%.", "in_r²SCAN": {"guest's_neighbours_within_1.25_times_its_shortest_bonds_A": {"Si": [2.45, 2.48, 2.5, 2.54, 2.61, 2.7, 2.96], "Ni": [2.49, 2.61, 2.77, 2.84, 2.86]}, "widening_over_the_clean_boundary_A": 0.19, "grains'_slide_from_the_start_A": 0.3, "largest_change_in_a_distance_under_3.5_A_from_the_start_A": 0.41, "guest's_Bader_charge_e": 1.29}, "notes_on_the_results": {"doubts": ["In r²SCAN and PBEsol and LAK this cell or the clean one lacks the second, refined self-consistent run, so their difference is less sure."]}}], "the_boundary": {"about": "In r²SCAN, for the clean boundary in the periodic bicrystal. A bond joins unlike atoms within 2.94 Å. An atom is disturbed if its neighbours lie, as a root mean square, over a tenth of the shortest bond from their places in either grain.", "lattice_constants_A": [5.111, 3.345, 5.569], "energy_J_m2": 0.647, "excess_volume_A3_per_A2": -0.05, "repeat's_area_A2": 34.0, "the_boundary's_plane_is": "a glide plane", "disturbed_atoms_per_nm2": 35.3, "net_bonds_missing_per_nm2": 0.0, "shortest_distances_A": {"bicrystal": {"Ni–Ni": 2.6, "Ni–Si": 2.25, "Si–Si": 2.5}, "bulk": {"Ni–Ni": 2.64, "Ni–Si": 2.26, "Si–Si": 2.65}}}, "structure_at_2.94_guests_per_nm2": {"guest's_place_among_the_atoms_between_counted_from_0": 22, "repeat_in_the_plane_A": [[5.5689, 0.0, 0.0], [0.0, 6.1081, 0.0]], "lower_crystal": {"fills_the_heights_below_A": 3.453, "vectors_A": [[5.5689, 0.0, 0.0], [0.0, 6.1081, 0.0], [0.0, -1.8314, 2.7987]], "atoms_A": [["Ni", 7.997, 5.07, 5.573], ["Ni", 5.213, 6.227, 8.329], ["Ni", 5.893, 8.365, 9.728], ["Ni", 8.678, 7.209, 6.972], ["Si", 4.625, 5.802, 6.052], ["Si", 7.41, 5.495, 7.85], ["Si", 9.266, 7.634, 9.249], ["Si", 6.481, 7.94, 7.451]]}, "atoms_between_A": [["Si", 3.698, 5.194, 3.652], ["Ni", 0.327, 5.922, 4.127], ["Ni", 3.112, 2.938, 4.169], ["Si", 0.919, 3.671, 4.651], ["Si", 1.847, 1.225, 5.048], ["Ni", 5.213, 1.968, 5.521], ["Ni", 2.424, 5.081, 5.57], ["Si", 4.614, 5.811, 6.036], ["Si", 3.682, 3.365, 6.459], ["Ni", 0.322, 4.112, 6.927], ["Ni", 3.119, 1.121, 6.979], ["Si", 0.937, 1.857, 7.416], ["Si", 1.829, 5.519, 7.841], ["Ni", 5.203, 0.158, 8.276], ["Ni", 2.439, 3.256, 8.421], ["Si", 4.604, 4.036, 8.84], ["Si", 3.735, 1.568, 9.304], ["Ni", 0.339, 2.328, 9.613], ["Ni", 3.092, 5.474, 9.748], ["Si", 0.805, 0.011, 10.254], ["Si", 1.797, 3.838, 10.616], ["Ni", 5.189, 4.338, 11.121], ["Ti", 2.306, 1.502, 11.485], ["Si", 4.706, 2.191, 11.588], ["Si", 3.97, 5.872, 12.104], ["Ni", 3.13, 3.713, 12.603], ["Ni", 0.341, 0.784, 12.842], ["Si", 0.94, 3.103, 13.181], ["Si", 1.966, 5.537, 13.564], ["Ni", 5.202, 4.781, 13.99], ["Ni", 2.379, 1.682, 14.244], ["Si", 4.552, 0.935, 14.637], ["Si", 3.678, 3.389, 14.936], ["Ni", 0.281, 2.689, 15.461], ["Ni", 3.069, 5.634, 15.593], ["Si", 0.86, 4.916, 15.958], ["Si", 1.755, 1.241, 16.419], ["Ni", 2.388, 3.486, 16.884], ["Ni", 5.16, 0.498, 16.889], ["Si", 4.575, 2.759, 17.374], ["Si", 3.659, 5.179, 17.814], ["Ni", 0.284, 4.454, 18.263], ["Ni", 3.066, 1.344, 18.308], ["Si", 0.872, 0.602, 18.796], ["Si", 1.799, 3.052, 19.174], ["Ni", 5.171, 2.318, 19.663], ["Ni", 2.386, 5.306, 19.719], ["Si", 4.585, 4.569, 20.188], ["Si", 3.66, 0.908, 20.586], ["Ni", 0.285, 0.175, 21.068], ["Ni", 3.067, 3.156, 21.1], ["Si", 0.872, 2.432, 21.584]], "upper_crystal": {"fills_the_heights_above_A": 21.784, "vectors_A": [[-5.5689, 0.0, 0.0], [0.0, -6.1081, 0.0], [0.0, 1.8314, 2.7987]], "atoms_A": [["Ni", 3.066, 5.603, 15.508], ["Ni", 5.851, 4.446, 18.264], ["Ni", 5.17, 2.308, 19.663], ["Ni", 2.386, 3.465, 16.908], ["Si", 6.439, 4.871, 15.987], ["Si", 3.654, 5.178, 17.785], ["Si", 1.798, 3.04, 19.184], ["Si", 4.583, 2.733, 17.387]]}}, "run_times": ["r²SCAN relaxation between two leads, in our DFT code (92 atoms): 12 s on one H200.", "r²SCAN relaxation of a bicrystal and its third vector, in our DFT code (144 atoms): 116 s on 32 vCPUs (AMD EPYC).", "r²SCAN relaxation of a bicrystal and its third vector, in our DFT code (144 atoms): 18 s on one H200.", "r²SCAN relaxation between two leads, in our DFT code (184 atoms): 22 s on one H100.", "r²SCAN transmission in our DFT code, 2 runs (138 to 276 atoms): 116 to 283 s each on one H100.", "PBEsol transmission in our DFT code, 2 runs (138 to 276 atoms): 104 to 240 s each on one H100.", "LAK transmission in our DFT code, 2 runs (138 to 276 atoms): 133 to 624 s each on one H100.", "r²SCAN transmission in our DFT code (138 atoms): 1,313 s on 32 vCPUs (AMD EPYC).", "PBEsol transmission in our DFT code (138 atoms): 1,944 s on 32 vCPUs (Intel Xeon).", "LAK transmission in our DFT code (138 atoms): 4,557 s on 32 vCPUs (Intel Xeon).", "r²SCAN relaxation of a bicrystal and its third vector, in our DFT code, 2 runs (72 atoms): 42 to 113 s each on 16 vCPUs (AMD EPYC).", "r²SCAN relaxation between two leads, in our DFT code (92 atoms): 94 s on 32 vCPUs (AMD EPYC)."]}